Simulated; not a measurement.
{"material": "amorphous Sn₄₆In₂₇Hf₁₆Ga₁₁ oxide", "nominal_atomic_percent": {"Ga": 3.91, "Hf": 5.69, "In": 9.61, "O": 64.41, "Sn": 16.37}, "how_its_cells_were_made": "The learned potential PET-MAD-S 1.6 cooled 6 melts of about 103 atoms (starting temperature 3500 to 4000 K) at 78 to 88 K/ps, with its pressure corrected to DFT's, to 45% of their starting temperature, and then to 300 K in a few ps. VASP, in r²SCAN+rVV10 without spin, then relaxed each glass's atoms and volume at 0 K. Springs kept the hot anions from pairing. So fast a quench leaves more disorder than a real glass has, and the composition may really crystallise or unmix.", "cell": "Number 2 of 6. One cell's values scatter about the glass's.", "atoms_in_the_cell": {"Ga": 4, "Hf": 5, "In": 10, "O": 65, "Sn": 17}, "structure": {"method": "A learned potential's quench, last relaxed in r²SCAN+rVV10 by our DFT code.", "cubic_cell_side_angstrom": 10.881, "positions_angstrom": {"Ga": [[5.75, 5.38, 6.97], [4.93, 9.78, 9.53], [6.44, 2.08, 0.36], [6.93, 8.07, 7.61]], "Hf": [[3.42, 5.7, 4.21], [2.64, 9.5, 3.99], [4.0, 3.84, 1.32], [8.06, 10.82, 8.89], [5.77, 3.48, 3.85]], "In": [[4.69, 2.2, 8.53], [10.58, 10.08, 10.82], [6.19, 9.83, 1.86], [0.08, 4.55, 5.14], [10.53, 1.38, 5.86], [8.3, 6.27, 4.52], [9.11, 4.26, 1.87], [7.5, 4.68, 9.8], [5.44, 0.27, 5.59], [6.43, 6.23, 1.73]], "O": [[6.01, 9.33, 6.37], [1.72, 9.37, 9.07], [9.89, 2.48, 2.66], [6.69, 1.23, 9.54], [2.07, 0.59, 3.36], [1.57, 0.01, 0.53], [10.26, 8.24, 9.92], [9.38, 3.14, 5.61], [3.94, 0.11, 8.46], [0.96, 2.63, 4.72], [2.16, 5.17, 5.67], [7.87, 10.0, 3.19], [5.15, 9.88, 3.82], [8.28, 5.92, 0.7], [4.76, 1.74, 4.39], [4.65, 10.4, 0.38], [4.72, 2.67, 10.58], [3.96, 8.18, 10.04], [5.66, 2.97, 1.98], [5.65, 5.33, 10.76], [0.85, 8.68, 3.41], [7.85, 3.3, 0.39], [9.45, 5.79, 6.18], [0.42, 4.06, 7.29], [7.47, 4.69, 3.28], [8.44, 9.82, 10.66], [6.0, 1.73, 6.95], [0.22, 7.13, 7.57], [3.02, 5.21, 0.12], [6.54, 9.35, 8.93], [0.89, 1.18, 7.54], [6.62, 8.08, 0.73], [5.17, 4.89, 5.31], [9.32, 8.19, 4.84], [7.08, 0.86, 1.58], [9.71, 8.03, 1.76], [6.86, 7.42, 3.41], [9.26, 3.63, 8.79], [7.24, 2.07, 4.49], [9.94, 0.6, 9.44], [5.55, 6.82, 8.16], [8.6, 9.09, 7.59], [0.09, 5.12, 1.32], [6.83, 6.88, 6.05], [9.76, 0.21, 4.44], [1.87, 3.2, 9.24], [7.07, 4.25, 7.61], [2.17, 2.94, 1.44], [10.2, 0.02, 1.89], [0.26, 5.58, 9.67], [3.52, 3.65, 3.57], [4.78, 5.39, 2.59], [0.01, 2.56, 0.13], [2.06, 6.14, 2.98], [0.86, 9.67, 6.17], [4.39, 4.45, 8.19], [8.76, 1.06, 7.23], [1.52, 7.78, 0.52], [3.38, 8.89, 2.33], [2.58, 6.28, 8.46], [8.28, 6.53, 8.95], [3.18, 2.58, 6.74], [3.2, 10.76, 5.71], [10.14, 5.72, 3.57], [3.75, 7.7, 4.82]], "Sn": [[9.91, 5.44, 8.05], [2.87, 9.34, 0.52], [5.71, 8.18, 4.79], [0.46, 6.89, 2.2], [8.43, 1.11, 3.08], [2.42, 4.32, 7.52], [7.75, 2.64, 6.58], [2.85, 2.07, 4.75], [1.14, 7.41, 9.38], [2.19, 10.54, 7.5], [0.8, 1.48, 1.87], [1.24, 4.22, 0.01], [10.82, 2.32, 8.97], [4.26, 6.17, 9.59], [10.18, 8.52, 6.56], [9.79, 9.39, 3.3], [8.49, 7.79, 10.79]]}}, "density": {"method": "The volume that VASP's r²SCAN+rVV10 gave after the learned potential's quench.", "known_error": "It was 4% from the measured density (root mean square) in 45 oxide glasses and dense films.", "g_per_cm3": 6.93}, "thermal_conductivity": {"method": "Calculated by the harmonic theory of Allen and Feldman, in r²SCAN+rVV10 without spin, by our plane-wave PAW DFT code. That relaxed the cell's atoms again at its volume, to 0.003 eV/Å, and found its force constants by perturbation theory, at 500 eV and Γ. They were interpolated to 4×4×4 wavevectors, with the long-ranged forces of the Born charges. A mode's diffusivity sums its couplings to the others by the heat flux, and we gave that sum's delta function a Gaussian's standard deviation of 1 meV, which is four spacings of the lower half of the modes. The modes have Bose–Einstein statistics, and the structure is frozen at every temperature. Anharmonicity, the long free paths of sound waves, any electrons' heat and a film's interfaces are left out.", "known_error": "It usually reads low, and it failed its check on films. For about 55 bulk oxide glasses at room temperature, it gave a median 0.8 of the measured value, and 0.65 to 1.1 for eight in ten. About a quarter of those were measured as diffusivities, which we multiplied by our own heat capacities. For 19 oxide and nitride films the median was 0.8 too, but that range was 0.5 to 1.6, and it predicted the changes between one laboratory's films no better than assuming none. In–Zn and In–Ga–Zn oxides read 0.45 to 0.75, and no oxide of Hf or Zr could be checked. Other temperatures are nearly unchecked, and the cold values can be much lower still, as Si₃N₄'s was at 100 K.", "cautions": ["Some of these results are doubtful; see the notes after them."], "at_300_k_w_per_m_k": 0.801, "along_x_y_and_z_at_300_k_w_per_m_k": [0.832, 0.78, 0.791], "by_temperature_w_per_m_k": {"100 K": 0.433, "150 K": 0.578, "200 K": 0.68, "250 K": 0.751, "300 K": 0.801, "400 K": 0.863, "500 K": 0.897, "600 K": 0.917}, "notes_on_the_results": {"cautions": ["In this cell, some interpolated modes away from Γ are imaginary, and are left out."]}}, "dielectric_response": {"method": "Perturbation theory in r²SCAN+rVV10 by our DFT code, on a shifted 2×2×2 mesh, with the ions' part from the harmonic modes at Γ. One soft mode can dominate that part in a cell.", "known_error": "These weren't themselves checked against measurements. In 356 oxide cells both constants were a median 2% above those of a method in VASP, whose static constant erred by about 25% against measured oxides. That one was 1.6 to 1.8 times too high for five of nine films with much La or Zr, and only 0.4 to 0.6 of the four highest measured constants, those of Nb₂O₅, SrTa₂O₆, LaLuO₃ and a bismuth borate.", "electronic_dielectric_constant": 4.27, "static_dielectric_constant": 17.7, "mean_born_charges_e": {"Ga": 3.2, "Hf": 4.88, "In": 3.37, "O": -2.16, "Sn": 4.08}}, "run_times": ["r²SCAN+rVV10 relaxation, perturbation theory with a field and Allen–Feldman sums in our DFT code (101 atoms): 601 s on 16 vCPUs (AMD EPYC)."]}